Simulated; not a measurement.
{"formula": "K2Li2PuO4", "space_group": "C2/m", "property": "effective masses", "method": {"name": "r²SCAN without spin–orbit coupling or phonons, as the bare bands' conductivity masses, averaged over each edge's carriers at 300 K", "program": "The DFT code and BoltzTraP2 26.3.1"}, "notes": ["A carrier's mass is the harmonic mean over directions.", "The distance to the next band is the least at one k-point, among the states within 0.1 eV of the edge.", "The masses are averaged over magnetic domains.", "The moments are held in their order, which a real crystal may have lost at 300 K. Another order, even of nearly the same energy, can halve or double a heavy mass.", "Values are capped at 50 mₑ. A heavier mass is only rough, and the interpolation's noise can make it far too light.", "In reality an actinide's 5f bands are much changed by spin–orbit coupling and by correlation, which are left out, so the figures for any edge that is made of them are only a rough guide.", "The remaining notes are on the crystal's structure and ground state.", "A partly filled 5f shell has several states in r²SCAN, and a calculation can end in one that is up to 0.1 eV per atom above the lowest, with another gap and another ranking of the magnetic orders.", "r²SCAN puts the filled 5f levels of plutonium too high and the empty ones too low, so the real gap may be much wider than r²SCAN's, as it was by 1.5 to 2 eV in our tests of three dioxides.", "With spin–orbit coupling a gap in r²SCAN is usually too narrow, so it needn't be nearer the real one than the gap without.", "r²SCAN can choose the wrong magnetic order, or give one to a crystal that really has none."], "caution": "Some of these results are doubtful; see the notes after them.", "values": {"electron_mass_mₑ": 25, "electron_masses_by_direction_mₑ": {"along b": 13, "at 10° from c": 42, "at 10° from the normal to the bc plane": "over 50"}, "electron_density_of_states_mass_mₑ": 17, "effective_density_of_conduction_states_at_300_K_per_cm3": 1.7e+21, "distance_to_the_next_conduction_band_of_its_spin_eV": 0.01, "hole_mass_mₑ": 24, "hole_masses_by_direction_mₑ": {"at 4° from a": 9.7, "along b": "over 50", "at 4° from the normal to the ab plane": "over 50"}, "hole_density_of_states_mass_mₑ": 20, "effective_density_of_valence_states_at_300_K_per_cm3": 2.3e+21, "distance_to_the_next_valence_band_of_its_spin_eV": 0.04}, "structure": {"cell": {"a": 12.339, "b": 3.474, "c": 6.405, "beta": 111.82}, "sites": [["K", "4i", 0.1396, 0, 0.567], ["Li", "4i", 0.3172, 0, 0.019], ["Pu", "2a", 0, 0, 0], ["O", "4i", 0.1929, 0, 0.1367], ["O", "4i", 0.4821, 0, 0.2145]], "relaxed_in": "r²SCAN", "starting_structure": "a calculated one from the Alexandria database"}, "ground_state": {"method": "r²SCAN", "program": "dft", "energy_above_hull_meV_per_atom": 17, "magnetic_order": "antiferromagnetic"}, "notes_on_the_results": {"notes": ["Electrons: 12.6 mₑ along b, 42.2 at 10° from c and 61 at 10° from the normal to the bc plane, with a harmonic mean of 25.1. Their density-of-states mass, with all bands and valleys, is 16.9 mₑ. At the edge's own wavevector, the next band of its spin lies 0.07 eV higher. Among the states within 0.1 eV of the edge, that vertical distance falls to about 0.01 eV.", "Holes: 9.74 mₑ at 4° from a, 67 along b and 110 at 4° from the normal to the ab plane, with a harmonic mean of 23.6. Their density-of-states mass, with all bands and valleys, is 20.5 mₑ. At the edge's own wavevector, the next band of its spin lies 0.24 eV lower. Among the states within 0.1 eV of the edge, that vertical distance falls to about 0.04 eV.", "HSE06 puts a band edge in another valley, so the masses may differ from these.", "The gap of these bands, 1.53 eV, is well under HSE06's, 3.44, so their edges may be other states than the real ones, or have other shapes.", "The magnetic cell is twice as large as the crystal's primitive cell. That folds the bands, so the next band can be the same one, brought from another wavevector.", "The remaining notes are on the crystal's structure and ground state.", "The ground state's moments on plutonium are the spins alone, without the orbital moments that spin–orbit coupling brings. The real moments on plutonium, and their order, may be quite different, or they may vanish."], "on_the_method": {"known_error": "We have no test on magnets or on bands as narrow as its electrons' and holes', whose masses depend strongly on the functional, and whose real carriers often hop as small polarons."}}, "run_times": {"this_property": ["r²SCAN single point with band energies, 5 runs (18 atoms, 200 k-points, spin-polarised): from 40 s (bands at 106 k-points) to 2.3 min (bands at 293 k-points) on 16 vCPUs (Intel Xeon), summing to 7.2 min.", "BoltzTraP2, band interpolation and Boltzmann transport (18 atoms, 14 bands, 363 irreducible k-points): 7 s on 4 vCPUs (AMD EPYC).", "Together these used 1.9 vCPU-hours."]}}